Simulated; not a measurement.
{"formula": "LaNi4P2", "space_group": "P4_2/mnm", "property": "relaxed structure and formation energy", "method": {"name": "r²SCAN", "program": "dft", "known_error": "On compounds other than oxides and halides in our tests, it missed measured formation enthalpies by 0.06 eV per atom and volumes by 1.6% on average. Its competing phases and elements may have used any of our builds. Put on one zero, their energies agreed within 0.13 meV per atom in nine of ten, but about one magnetic run in fifty ended in another state."}, "notes": ["A learned potential took the relaxation's first steps, and DFT finished it. No distortion of lower symmetry was looked for, except any that an order of spins or orbitals brings, so the crystal may be unstable against one.", "The hull is built from a list of measured and predicted phases of these elements, in the same method. Most of those were relaxed by a learned potential and then loosely by DFT, which in a few left the potential's cell as it was.", "In our tests the cohesive energies of 22 transition metals missed by 0.4 eV per atom on average, and a compound carries its elements' errors in proportion.", "The states at the Fermi level are averaged over about 0.1 eV.", "The formation energy is relative to double hcp La, ferromagnetic fcc Ni and black P (measured enthalpies usually start from red P or else from white P, which lies higher).", "Our list of phases has no other structure of this formula, so none was compared."], "structure": {"cell": {"a": 7.33, "c": 3.568}, "sites": [["La", "2a", 0, 0, 0], ["Ni", "8i", 0.1577, 0.587, 0], ["P", "4f", 0.2774, 0.2774, 0]], "relaxed_in": "r²SCAN", "before_relaxation": {"source": "a calculated one from the Alexandria database", "space_group": "P4_2/mnm", "cell": {"a": 7.328, "c": 3.624}, "sites": [["La", "2a", 0, 0, 0], ["Ni", "8i", 0.1587, 0.5877, 0], ["P", "4f", 0.2784, 0.2784, 0]]}}, "values": {"formation_energy_eV_per_atom": -0.733, "energy_above_hull_meV_per_atom": 95, "cohesive_energy_eV_per_atom": 4.92, "band_gap_eV": 0.0, "states_at_fermi_level_per_eV_per_atom": 0.87, "unenhanced_sommerfeld_coefficient_mJ_per_K2_per_mol_of_atoms": 2.04, "density_g_per_cm3": 7.55, "volume_Å3_per_atom": 13.69, "magnetic_order": "none", "dimensions_of_bonding": 3, "is_polar": false, "nearest_neighbours_Å": {"Ni–P": 2.31, "La–P": 2.88}, "neighbours": {"La": "6 P (2 at 2.88 and 4 at 2.92 Å), 12 Ni (8 at 3.14 and 4 at 3.24 Å) and 2 La at 3.57 Å [LaP₆ octahedron, angles 75 to 105°]", "Ni": "3 P (2 at 2.31 and 1 at 2.43 Å), 6 Ni (4 at 2.58, 1 at 2.64 and 1 at 2.65 Å) and 3 La (2 at 3.14 and 1 at 3.24 Å)", "P": "6 Ni (4 at 2.31 and 2 at 2.43 Å) and 3 La (1 at 2.88 and 2 at 2.92 Å)"}, "lowest_mixture_of_other_formulas": [{"formula": "La2Ni12P5", "space_group": "P2_1/m", "share_of_atoms": 0.679, "formation_energy_eV_per_atom": -0.715, "structure_is_from": "the Materials Project"}, {"formula": "LaNi5P3", "space_group": "Cmcm", "share_of_atoms": 0.161, "formation_energy_eV_per_atom": -0.864, "structure_is_from": "the Materials Project"}, {"formula": "LaNiP", "space_group": "P6_3/mmc", "share_of_atoms": 0.161, "formation_energy_eV_per_atom": -1.277}], "energy_above_that_mixture_meV_per_atom": 95}, "notes_on_the_results": {"notes": ["Through its 6 P, La shares edges with 2 La and 12 Ni, and corners with 8 La (La–P–La 142°) and 12 Ni. Through its 3 P, Ni shares edges with 3 La and 1 Ni, and corners with 3 La and 13 Ni (Ni–P–Ni 66 to 147°).", "The relaxed crystal is itself among the listed phases, one built by analogy with a form of TbNi₄P₂.", "No lower state came from starting with parallel or opposed spins."]}, "run_times": {"relaxation_and_ground_state": ["The learned potential PET-OMat, first guess at the structure, which DFT may not use (14 atoms): 9 s on 4 vCPUs (AMD EPYC).", "r²SCAN single point, 15 runs (14 atoms): from 16 s (160 k-points, light settings) to 84 s (160 k-points, spin-polarised, light settings) on 4 vCPUs (Intel Xeon), summing to 9.6 min.", "r²SCAN single point, 3 runs (spin-polarised, light settings): from 13 s (28 atoms, 96 k-points) to 29 s (14 atoms, 160 k-points) on 16 vCPUs (Intel Xeon), summing to 63 s.", "r²SCAN relaxation (14 atoms, 192 k-points, 6 steps): 14 s on 16 vCPUs (Intel Xeon).", "r²SCAN single point with band energies (14 atoms, 224 k-points, bands at 138 k-points): 17 s on 16 vCPUs (Intel Xeon).", "Together these used 64 vCPU-minutes."]}}